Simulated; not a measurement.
{"formula": "Li2NiW2O8", "space_group": "P-1", "property": "magnetic ordering temperature, exchange couplings and magnons", "method": {"name": "r²SCAN+U (U = 2.4 eV on Ni and 3 eV on W) fit to collinear orders' energies, with a classical Monte Carlo", "program": "The DFT code and UppASD 6.0.2", "known_error": "On oxides and fluorides with a U it was mostly too low, and came within a quarter of the measured ordering temperature for 7 of 9 in our first test but only 1 of 11 in a second, where it gave 0.1 to 2 times the measured one, and it was far too high for a ferromagnetic iodide."}, "notes": ["The couplings are from the energies of collinear orders, with the relaxed crystal held. 14 runs were made, in cells of up to 26 atoms. The k-meshes have 36 to 40 points.", "They are fitted to E = −Σ J e·e over pairs of unit vectors, so a positive J favours parallel spins. There are 7 couplings, out to 7.5 Å, which take in those of longer bonds. They have as many terms as there are energies, so nothing tests the fit.", "The Curie–Weiss temperature is much rougher than an ordering temperature, and can have the wrong sign where couplings compete.", "A coupling's neighbours are the number of such pairs that an atom of its first site has, on average.", "With the same couplings, quantum spins S would have mean-field and Curie–Weiss temperatures (S + 1)/S times as large as these classical ones.", "With a U the couplings and magnons may still be too strong. Classical spins order too low, which can hide that in the temperature.", "The values leave out spin–orbit coupling.", "The remaining notes are on the crystal's structure and ground state.", "In our tests on oxides of divalent Mn or Ni, the gap in r²SCAN with a U was mostly too narrow, by up to 1.8 eV.", "r²SCAN+U can choose the wrong magnetic order, or give one to a crystal that really has none."], "caution": "Some of these results are doubtful; see the notes after them.", "structure": {"cell": {"a": 4.904, "b": 5.595, "c": 5.825, "alpha": 108.88, "beta": 91.48, "gamma": 115.45}, "sites": [["Li", "2i", 0.4684, 0.9315, 0.2549], ["Ni", "1a", 0, 0, 0], ["W", "2i", 0.2372, 0.4661, 0.6679], ["O", "2i", 0.012, 0.7526, 0.1883], ["O", "2i", 0.0484, 0.7211, 0.6683], ["O", "2i", 0.457, 0.2752, 0.5425], ["O", "2i", 0.466, 0.241, 0.0769]], "relaxed_in": "r²SCAN+U (U = 2.4 eV on Ni and 3 eV on W)", "starting_structure": "a measured one from the Crystallography Open Database"}, "values": {"neel_temperature_K": null, "mean_field_temperature_K": 15, "curie_weiss_temperature_K": -14, "model_keeps_the_order": true, "magnon_bandwidth_meV": 4.5, "fastest_magnon_speed_km_per_s": 3.2, "mean_spins_with_what_they_induce_μB": {"Ni": 2.0}, "chief_couplings": [{"pair": "Ni–Ni", "distance_Å": 4.9, "neighbours": 2, "spins": "opposed", "J_meV": -0.33}, {"pair": "Ni–Ni", "distance_Å": 5.6, "neighbours": 2, "spins": "parallel", "J_meV": -0.18}, {"pair": "Ni–Ni", "distance_Å": 5.64, "neighbours": 2, "spins": "opposed", "J_meV": -0.34}, {"pair": "Ni–Ni", "distance_Å": 5.83, "neighbours": 2, "spins": "opposed", "J_meV": 0.02}, {"pair": "Ni–Ni", "distance_Å": 6.57, "neighbours": 2, "spins": "parallel", "J_meV": 0.2}, {"pair": "Ni–Ni", "distance_Å": 6.64, "neighbours": 2, "spins": "opposed", "J_meV": -1.24}, {"pair": "Ni–Ni", "distance_Å": 7.52, "neighbours": 2, "spins": "parallel", "J_meV": -0.01}]}, "measured": ["The measured magnetic order is antiferromagnetic, collinear, doubling the 4.9 Å and 5.8 Å axes, at 1.5 K, by neutron diffraction, on a powder (Ranjith et al., arXiv:1603.01811, 2016).", "The measured Néel temperature is about 18 K, into an incommensurate order, by nuclear magnetic resonance, on a powder (Ranjith et al., arXiv:1603.01811, 2016).", "The measured Weiss temperature is about −20 K, from the magnetic susceptibility, on a polycrystal (Ranjith et al., arXiv:1603.01811, 2016).", "A real order can be non-collinear, or repeat over a longer distance than any of the few arrangements that are calculated.", "A measured Weiss temperature is the intercept of a fit, and depends on the range that is fitted and on the crystal field as well as on the exchange.", "Measured: Curie-Weiss temperature -20 K (roughly, from the magnetic susceptibility, on a polycrystal)."], "ground_state": {"method": "r²SCAN+U", "program": "dft", "energy_above_hull_meV_per_atom": 0, "magnetic_order": "antiferromagnetic"}, "notes_on_the_results": {"notes": ["Some of its fitted couplings may be false, so none of these values can be relied on.", "All of one atom's couplings add up to: Ni +3.79 meV. In such a sum each counts as positive where it favours this order. In the model, parallel spins lie 3.8 meV per spin above this order, with the structure held.", "Cooled in UppASD, the model ends in a spiral or canted state, under 0.01 meV per spin below this order. That gain is only 0.1% of the cooled state's energy. In that state the Ni–Ni pairs at 5.60 Å that are parallel in this order have a mean cosine of +0.77, and the Ni–Ni pairs at 5.64 Å that are opposed in this order have a mean cosine of −0.90. That is so near to this order that it counts as the same.", "In a classical Monte Carlo (UppASD) it orders at 7.8 K, against 15 K in mean field. In one direction the order has next to no stiffness, so the Monte Carlo's figure depends much on the shape of the sample that was simulated, and isn't given as a value.", "The magnons are from linear spin-wave theory without anisotropy. The long waves' speed in the slowest direction couldn't be settled.", "The fit has strong couplings of opposite signs at about 6.6 Å. They may stand in for a longer bond that it lacks, in which case its ordering temperature and magnons may be far off."]}, "run_times": {"this_property": ["r²SCAN+U single point, 14 runs (26 atoms, spin-polarised): from 11 s to 15 s (both of those: 36 k-points) on 16 vCPUs (AMD EPYC), summing to 2.9 min.", "UppASD, classical Heisenberg Monte Carlo temperature scan with the model's ground state and spin waves (2 spins and 14 couplings per cell, supercells of some thousands of spins): 4.7 min on 16 vCPUs (AMD EPYC).", "Together these used 2.0 vCPU-hours."]}}